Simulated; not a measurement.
{"formula": "YInSe2", "space_group": "R3m", "property": "piezoelectric response", "method": {"name": "r²SCAN+rVV10, from the Berry phases and stresses of strained cells, the Born charges and the vibrations at Γ, at 0 K, with the response to a field in r²SCAN", "program": "dft", "known_error": "In our tests of r²SCAN on three crystals like wurtzite, d₃₃ was 2 to 20% from the measured one, and a soft crystal's coefficients, or those whose electrons' and atoms' parts largely cancel, can be much further off."}, "notes": ["The coefficients are the independent ones of one domain, in Voigt's notation, with x along a and y in the plane of a and b. e is for a held strain, and d for a free crystal. Both change sign in the inverted crystal."], "caution": "The crystal's structure or ground state is in some doubt; see the notes after the results.", "values": {"largest_longitudinal_e_C_per_m2": 0.69, "largest_longitudinal_d_pC_per_N": 12.6, "largest_shear_d_pC_per_N": 19.8, "size_of_hydrostatic_d_pC_per_N": 15.5, "largest_longitudinal_g_mV_m_per_N": 47.3, "largest_thickness_coupling_k2_percent": 2.4, "largest_shear_thickness_coupling_k2_percent": 2.6, "largest_clamped_film_e31f_C_per_m2": 0.56, "largest_harvesting_figure_GPa": 0.74, "e_C_per_m2": {"e15": 0.24, "e22": -0.25, "e31": 0.69, "e33": 0.51}, "d_pC_per_N": {"d15": 15.4, "d22": -6.2, "d31": 6.7, "d33": 2.1}, "elastic_constants_GPa": {"C11": 70.0, "C12": 25.0, "C13": 25.7, "C33": 80.1, "C44": 17.6, "C14": -2.1}}, "structure": {"cell": {"a": 4.089, "c": 23.401}, "sites": [["Y", "3a", 0, 0, 0], ["In", "3a", 0, 0, 0.1694], ["Se", "3a", 0, 0, 0.4019], ["Se", "3a", 0, 0, 0.5967]], "relaxed_in": "r²SCAN+rVV10", "starting_structure": "a calculated one from the Alexandria database"}, "ground_state": {"method": "r²SCAN+rVV10", "program": "dft", "energy_above_hull_meV_per_atom": 54, "magnetic_order": "none"}, "notes_on_the_results": {"notes": ["The longitudinal e is largest in size along (x, y, z) = (0.00, −0.77, 0.64), at +0.69 C/m². Of that, +0.10 comes from the electrons with the atoms held, and +0.59 from the atoms' shifts, to which the vibration at 60 cm⁻¹ (61% In and 39% Se, by kinetic energy) gives +0.40.", "A plate's most nearly longitudinal thickness vibration has a coupling k² of up to 2.4%, with the plate's normal along (x, y, z) = (0.00, −0.86, 0.51). Along it, the static permittivity with the cell held is 32.4, and the stiffness against stretching is 64 GPa. A shear thickness vibration's k² is up to 2.6%, with the normal along a. Its motion is along (x, y, z) = (0.00, 0.31, 0.95), with an e of 0.31 C/m² in size and a stiffness at zero field of 16.8 GPa. The static permittivity along that normal is 23.9.", "In a film that its substrate holds in the plane, the transverse coefficient e₃₁,f, which is the charge on its faces for a stretch in the plane, is up to 0.56 C/m² in size, with the film's normal along (x, y, z) = (0.00, 0.25, 0.97). With that normal, e₃₁,f is +0.56 C/m² for a stretch along (x, y, z) = (1.00, 0.00, 0.00), against +0.35 for one across that. Of the +0.56, +0.14 comes from the electrons with the atoms held, and +0.42 from the atoms' shifts, to which the vibration at 60 cm⁻¹ (61% In and 39% Se, by kinetic energy) gives +0.43. The harvesting figure e₃₁,f²/ε is up to 0.74 GPa, with the normal along (x, y, z) = (0.00, 0.98, 0.22), where e₃₁,f is 0.41 C/m² in size and the film's relative permittivity is 25.8.", "In size, the largest longitudinal d is 12.6 pC/N, along (x, y, z) = (0.00, −0.87, 0.48). The largest voltage coefficient g of a plate with electrodes on its faces, which is d over the free crystal's permittivity, both along its normal, is 47.3 mV m/N, along (x, y, z) = (0.00, −0.94, 0.34). The largest shear coefficient of any cut is 19.8 pC/N in size, with the field along a, and the shear in a plane that contains the field. The hydrostatic coefficient, which is the polarisation that an equal pressure on all sides gives, is 15.5 pC/N in size. For a field along the polar axis, in whichever sense gives the larger result, the least of the three principal strain coefficients is 2.1 pC/N, so the crystal swells in every direction.", "The remaining notes are on the crystal's structure and ground state.", "Another structure of this formula, one built by analogy with a form of TlYSe₂, in space group R-3m, lies 20 meV per atom below the crystal.", "At its size, the gap in r²SCAN+rVV10 is typically 20 to 40% too narrow, by our tests, and can be under half the real one."]}, "run_times": {"this_property": ["r²SCAN+rVV10 finite-difference Γ-point phonons with their ground state (4 atoms, 196 k-points): 19 s on 16 vCPUs (Intel Xeon).", "r²SCAN DFPT permittivity and Born charges with their ground state (4 atoms, 196 k-points, further k-points of its own for the field's response): 78 s on 4 vCPUs (Intel Xeon).", "r²SCAN+rVV10 single point with Berry-phase polarisation, 5 runs (4 atoms, 8×8×8 k-mesh): 6 to 13 s each on 4 vCPUs (AMD EPYC), summing to 48 s.", "Together these used 13 vCPU-minutes."]}}